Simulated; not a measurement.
{"formula": "Na2Se·5H2O", "space_group": "Cmcm", "property": "electric field gradients and quadrupole couplings", "method": {"name": "r²SCAN+rVV10", "program": "dft", "known_error": "In our tests on 74 crystals, 83 quadrupole couplings of various elements lay typically 10% from the measured ones, and within 25% four times in five, though small ones can be far off."}, "notes": ["The gradients are for atoms at rest. Vzz is the tensor's principal value of largest size. A coupling is the size of eQVzz/h, for the isotope's tabulated quadrupole moment Q (Stone, IAEA, INDC(NDS)-0833, 2021). A site's number counts its element's sites in the structure's order.", "Our tests had no ²H. Where water or a CH₃, NH₃ or NH₄ group turns, a measured coupling is an average, and can be far smaller.", "The remaining notes are on the crystal's structure and ground state.", "The gap in r²SCAN+rVV10 is typically 20 to 30% too narrow, by our tests."], "caution": "Some of these results are doubtful; see the notes after them.", "structure": {"cell": {"a": 6.469, "b": 12.67, "c": 8.767}, "sites": [["Na", "4a", 0, 0, 0], ["Na", "4c", 0, 0.4499, 0.25], ["O", "4c", 0, 0.0853, 0.25], ["O", "16h", 0.2419, 0.3805, 0.0754], ["H", "8g", 0.1216, 0.1311, 0.25], ["H", "16h", 0.1751, 0.355, 0.5182], ["H", "16h", 0.1877, 0.181, 0.62], ["Se", "4c", 0, 0.6844, 0.25]], "relaxed_in": "r²SCAN+rVV10", "starting_structure": "a guess, made by putting other elements into another crystal's structure, and relaxing or resizing it with learned potentials"}, "values": {"sites": {"Na1": {"Vzz_1e21_V_per_m2": 0.58, "asymmetry": 0.12, "Vzz_axis": "at 83° to its shortest bond (to O)", "isotope": "23Na", "quadrupole_coupling_size_MHz": 1.45, "highest_NQR_line_MHz": 0.725}, "Na2": {"Vzz_1e21_V_per_m2": 0.47, "asymmetry": 0.26, "Vzz_axis": "along b", "isotope": "23Na", "quadrupole_coupling_size_MHz": 1.18, "highest_NQR_line_MHz": 0.595}, "O1": {"Vzz_1e21_V_per_m2": -14.5, "asymmetry": 0.83, "isotope": "17O", "quadrupole_coupling_size_MHz": 8.99, "highest_NQR_line_MHz": 2.45}, "O2": {"Vzz_1e21_V_per_m2": -14.0, "asymmetry": 0.81, "isotope": "17O", "quadrupole_coupling_size_MHz": 8.67, "highest_NQR_line_MHz": 2.36}, "H1": {"Vzz_1e21_V_per_m2": 3.73, "asymmetry": 0.11, "isotope": "2H", "quadrupole_coupling_size_MHz": 0.258, "highest_NQR_line_MHz": 0.2}, "H2": {"Vzz_1e21_V_per_m2": 3.5, "asymmetry": 0.12, "isotope": "2H", "quadrupole_coupling_size_MHz": 0.242, "highest_NQR_line_MHz": 0.189}, "H3": {"Vzz_1e21_V_per_m2": 3.47, "asymmetry": 0.13, "isotope": "2H", "quadrupole_coupling_size_MHz": 0.24, "highest_NQR_line_MHz": 0.187}, "Se": {"Vzz_1e21_V_per_m2": -3.38, "asymmetry": 0.01}}}, "ground_state": {"method": "r²SCAN+rVV10", "program": "dft", "energy_above_hull_meV_per_atom": 0, "magnetic_order": "none"}, "notes_on_the_results": {"notes": ["Where the asymmetry is near 1, Vzz's sign and axis say little."]}, "run_times": {"this_property": ["r²SCAN+rVV10 single point with electric field gradients (36 atoms, 120 k-points): 5 s on 16 vCPUs (AMD EPYC)."]}}